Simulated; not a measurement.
{"formula": "Mn2VO9", "space_group": "P2_1", "property": "infrared spectrum", "method": {"name": "r²SCAN+U+rVV10 (U = 1.7 eV on Mn and 1 eV on V), from the harmonic vibrations at Γ and the Born charges, with those charges from Berry phases, and with the electronic permittivity in HSE06", "program": "dft", "known_error": "In our tests of r²SCAN on 200 measured infrared and Raman lines of 41 crystals, half of the frequencies were within 1.6% and nine in ten within 7%, soft ones worst, but no intensity was compared with a measurement; none of those tests was on a magnet."}, "notes": ["In our tests HSE06's electronic permittivity was 5% below the measured one in MnO, and 7 to 25% below PBEsol+U's in four oxides.", "By symmetry, the optical modes are 35A + 34B, seen in both Raman and infrared spectra.", "Only a few kinds of bond are examined in naming a mode's motion, so it may also stretch others.", "The lines are at their harmonic, transverse frequencies. Stability away from Γ wasn't calculated. Intensities are areas, averaged over directions and for a mole of the formula as it's written. A relative one has the largest as 100. Brackets give the direction of the field that is absorbed. Only the main shares of the kinetic energy are given.", "The remaining notes are on the crystal's structure and ground state.", "In our tests on oxides, the gap in r²SCAN with a U missed measured ones by 0.5 eV on average, and was about as often too wide as too narrow.", "r²SCAN+U+rVV10 can choose the wrong magnetic order, or give one to a crystal that really has none.", "With a U, an order of the d orbitals can distort a crystal far more than it really does."], "caution": "Some of these results are doubtful; see the notes after them.", "values": {"infrared_active_lines": 69, "strongest_line_cm-1": 740, "its_intensity_km_per_mol": 3019, "total_intensity_km_per_mol": 12093, "highest_polar_longitudinal_frequency_cm-1": 1084, "lines": [{"frequency_cm-1": 37, "symmetry": "B (⊥ b)", "relative_intensity": 0, "raman_active": true, "kinetic_energy": "O 92%"}, {"frequency_cm-1": 40, "symmetry": "A (∥ b)", "relative_intensity": 0, "raman_active": true, "kinetic_energy": "O 60%, Mn 22%, V 18%"}, {"frequency_cm-1": 49, "symmetry": "B (⊥ b)", "relative_intensity": 0, "raman_active": true, "kinetic_energy": "O 85%"}, {"frequency_cm-1": 51, "symmetry": "A (∥ b)", "relative_intensity": 0, "raman_active": true, "kinetic_energy": "O 55%, Mn 32%"}, {"frequency_cm-1": 54, "symmetry": "A (∥ b)", "relative_intensity": 0, "raman_active": true, "kinetic_energy": "O 61%, Mn 36%"}, {"frequency_cm-1": 77, "symmetry": "A (∥ b)", "relative_intensity": 0, "raman_active": true, "kinetic_energy": "O 84%"}, {"frequency_cm-1": 79, "symmetry": "B (⊥ b)", "relative_intensity": 0, "raman_active": true, "kinetic_energy": "O 69%, Mn 19%"}, {"frequency_cm-1": 91, "symmetry": "A (∥ b)", "relative_intensity": 0, "raman_active": true, "kinetic_energy": "O 78%, Mn 17%"}, {"frequency_cm-1": 98, "symmetry": "B (⊥ b)", "relative_intensity": 0, "raman_active": true, "kinetic_energy": "O 73%, Mn 25%"}, {"frequency_cm-1": 108, "symmetry": "A (∥ b)", "relative_intensity": 0, "raman_active": true, "kinetic_energy": "O 78%, Mn 16%"}, {"frequency_cm-1": 112, "symmetry": "B (⊥ b)", "relative_intensity": 0, "raman_active": true, "kinetic_energy": "O 54%, Mn 26%, V 21%"}, {"frequency_cm-1": 124, "symmetry": "A (∥ b)", "relative_intensity": 0, "raman_active": true, "kinetic_energy": "O 76%, Mn 21%"}, {"frequency_cm-1": 130, "symmetry": "B (⊥ b)", "relative_intensity": 0, "raman_active": true, "kinetic_energy": "O 75%, Mn 23%"}, {"frequency_cm-1": 134, "symmetry": "A (∥ b)", "relative_intensity": 0, "raman_active": true, "kinetic_energy": "O 87%"}, {"frequency_cm-1": 138, "symmetry": "B (⊥ b)", "relative_intensity": 2, "raman_active": true, "kinetic_energy": "O 80%"}, {"frequency_cm-1": 167, "symmetry": "A (∥ b)", "relative_intensity": 2, "raman_active": true, "kinetic_energy": "O 54%, V 25%, Mn 21%"}, {"frequency_cm-1": 174, "symmetry": "B (⊥ b)", "relative_intensity": 6, "raman_active": true, "kinetic_energy": "O 86%"}, {"frequency_cm-1": 175, "symmetry": "A (∥ b)", "relative_intensity": 0, "raman_active": true, "kinetic_energy": "O 85%"}, {"frequency_cm-1": 193, "symmetry": "B (⊥ b)", "relative_intensity": 0, "raman_active": true, "kinetic_energy": "O 88%"}, {"frequency_cm-1": 195, "symmetry": "A (∥ b)", "relative_intensity": 0, "raman_active": true, "kinetic_energy": "O 89%"}, {"frequency_cm-1": 201, "symmetry": "B (⊥ b)", "relative_intensity": 1, "raman_active": true, "kinetic_energy": "O 61%, Mn 24%"}, {"frequency_cm-1": 232, "symmetry": "A (∥ b)", "relative_intensity": 0, "raman_active": true, "kinetic_energy": "O 84%"}, {"frequency_cm-1": 236, "symmetry": "B (⊥ b)", "relative_intensity": 7, "raman_active": true, "kinetic_energy": "O 87%"}, {"frequency_cm-1": 239, "symmetry": "A (∥ b)", "relative_intensity": 0, "raman_active": true, "kinetic_energy": "O 76%, Mn 18%"}, {"frequency_cm-1": 246, "symmetry": "B (⊥ b)", "relative_intensity": 1, "raman_active": true, "kinetic_energy": "O 80%, Mn 17%"}, {"frequency_cm-1": 262, "symmetry": "B (⊥ b)", "relative_intensity": 0, "raman_active": true, "kinetic_energy": "O 59%, Mn 25%, V 17%"}, {"frequency_cm-1": 264, "symmetry": "A (∥ b)", "relative_intensity": 1, "raman_active": true, "kinetic_energy": "O 68%, Mn 19%"}, {"frequency_cm-1": 281, "symmetry": "A (∥ b)", "relative_intensity": 0, "raman_active": true, "kinetic_energy": "O 78%, V 19%"}, {"frequency_cm-1": 294, "symmetry": "B (⊥ b)", "relative_intensity": 27, "raman_active": true, "kinetic_energy": "O 66%, V 31%"}, {"frequency_cm-1": 320, "symmetry": "B (⊥ b)", "relative_intensity": 15, "raman_active": true, "kinetic_energy": "O 92%"}, {"frequency_cm-1": 323, "symmetry": "A (∥ b)", "relative_intensity": 0, "raman_active": true, "kinetic_energy": "O 92%"}, {"frequency_cm-1": 328, "symmetry": "B (⊥ b)", "relative_intensity": 15, "raman_active": true, "kinetic_energy": "O 61%, V 34%"}, {"frequency_cm-1": 334, "symmetry": "A (∥ b)", "relative_intensity": 0, "raman_active": true, "kinetic_energy": "O 75%, V 22%"}, {"frequency_cm-1": 337, "symmetry": "A (∥ b)", "relative_intensity": 0, "raman_active": true, "kinetic_energy": "O 69%, V 29%"}, {"frequency_cm-1": 342, "symmetry": "B (⊥ b)", "relative_intensity": 6, "raman_active": true, "kinetic_energy": "O 89%"}, {"frequency_cm-1": 367, "symmetry": "A (∥ b)", "relative_intensity": 0, "raman_active": true, "kinetic_energy": "O 82%"}, {"frequency_cm-1": 370, "symmetry": "B (⊥ b)", "relative_intensity": 0, "raman_active": true, "kinetic_energy": "O 86%"}, {"frequency_cm-1": 373, "symmetry": "B (⊥ b)", "relative_intensity": 0, "raman_active": true, "kinetic_energy": "O 94%"}, {"frequency_cm-1": 373, "symmetry": "A (∥ b)", "relative_intensity": 0, "raman_active": true, "kinetic_energy": "O 92%"}, {"frequency_cm-1": 386, "symmetry": "B (⊥ b)", "relative_intensity": 0, "raman_active": true, "kinetic_energy": "O 90%"}, {"frequency_cm-1": 388, "symmetry": "A (∥ b)", "relative_intensity": 0, "raman_active": true, "kinetic_energy": "O 89%"}, {"frequency_cm-1": 403, "symmetry": "B (⊥ b)", "relative_intensity": 0, "raman_active": true, "kinetic_energy": "O 83%, Mn 17%"}, {"frequency_cm-1": 406, "symmetry": "A (∥ b)", "relative_intensity": 0, "raman_active": true, "kinetic_energy": "O 83%, Mn 16%"}, {"frequency_cm-1": 421, "symmetry": "B (⊥ b)", "relative_intensity": 15, "raman_active": true, "kinetic_energy": "O 44%, Mn 34%, V 22%"}, {"frequency_cm-1": 424, "symmetry": "B (⊥ b)", "relative_intensity": 2, "raman_active": true, "kinetic_energy": "O 76%, Mn 20%"}, {"frequency_cm-1": 426, "symmetry": "A (∥ b)", "relative_intensity": 0, "raman_active": true, "kinetic_energy": "O 48%, Mn 32%, V 20%"}, {"frequency_cm-1": 431, "symmetry": "A (∥ b)", "relative_intensity": 0, "raman_active": true, "kinetic_energy": "O 77%, Mn 18%"}, {"frequency_cm-1": 442, "symmetry": "B (⊥ b)", "relative_intensity": 25, "raman_active": true, "kinetic_energy": "O 58%, Mn 27%"}, {"frequency_cm-1": 443, "symmetry": "A (∥ b)", "relative_intensity": 0, "raman_active": true, "kinetic_energy": "O 60%, Mn 25%"}, {"frequency_cm-1": 457, "symmetry": "B (⊥ b)", "relative_intensity": 5, "raman_active": true, "kinetic_energy": "O 78%"}, {"frequency_cm-1": 464, "symmetry": "A (∥ b)", "relative_intensity": 3, "raman_active": true, "kinetic_energy": "O 72%"}, {"frequency_cm-1": 736, "symmetry": "A (∥ b)", "relative_intensity": 0, "raman_active": true, "kinetic_energy": "O 77%, Mn 23%", "motion": "stretches Mn–O"}, {"frequency_cm-1": 740, "symmetry": "B (⊥ b)", "relative_intensity": 100, "raman_active": true, "kinetic_energy": "O 77%, Mn 23%", "motion": "stretches Mn–O"}, {"frequency_cm-1": 809, "symmetry": "B (⊥ b)", "relative_intensity": 39, "raman_active": true, "kinetic_energy": "O 89%", "motion": "stretches Mn–O"}, {"frequency_cm-1": 810, "symmetry": "A (∥ b)", "relative_intensity": 2, "raman_active": true, "kinetic_energy": "O 89%", "motion": "stretches Mn–O"}, {"frequency_cm-1": 821, "symmetry": "B (⊥ b)", "relative_intensity": 48, "raman_active": true, "kinetic_energy": "O 65%, Mn 33%", "motion": "stretches Mn–O"}, {"frequency_cm-1": 822, "symmetry": "A (∥ b)", "relative_intensity": 0, "raman_active": true, "kinetic_energy": "O 65%, Mn 34%", "motion": "stretches Mn–O"}, {"frequency_cm-1": 914, "symmetry": "A (∥ b)", "relative_intensity": 2, "raman_active": true, "kinetic_energy": "O 89%", "motion": "stretches Mn–O"}, {"frequency_cm-1": 920, "symmetry": "B (⊥ b)", "relative_intensity": 0, "raman_active": true, "kinetic_energy": "O 95%", "motion": "stretches Mn–O"}, {"frequency_cm-1": 956, "symmetry": "A (∥ b)", "relative_intensity": 15, "raman_active": true, "kinetic_energy": "O 84%, Mn 16%", "motion": "stretches Mn–O"}, {"frequency_cm-1": 975, "symmetry": "B (⊥ b)", "relative_intensity": 15, "raman_active": true, "kinetic_energy": "O 80%, Mn 18%", "motion": "stretches Mn–O"}, {"frequency_cm-1": 1016, "symmetry": "A (∥ b)", "relative_intensity": 12, "raman_active": true, "kinetic_energy": "O 76%, Mn 23%", "motion": "stretches Mn–O"}, {"frequency_cm-1": 1023, "symmetry": "B (⊥ b)", "relative_intensity": 9, "raman_active": true, "kinetic_energy": "O 74%, Mn 24%", "motion": "stretches Mn–O"}, {"frequency_cm-1": 1024, "symmetry": "A (∥ b)", "relative_intensity": 3, "raman_active": true, "kinetic_energy": "O 77%, Mn 21%", "motion": "stretches Mn–O"}, {"frequency_cm-1": 1034, "symmetry": "B (⊥ b)", "relative_intensity": 0, "raman_active": true, "kinetic_energy": "O 75%, Mn 25%", "motion": "stretches Mn–O"}, {"frequency_cm-1": 1047, "symmetry": "A (∥ b)", "relative_intensity": 8, "raman_active": true, "kinetic_energy": "O 70%, Mn 30%", "motion": "stretches Mn–O"}, {"frequency_cm-1": 1064, "symmetry": "B (⊥ b)", "relative_intensity": 3, "raman_active": true, "kinetic_energy": "O 71%, Mn 26%", "motion": "stretches Mn–O"}, {"frequency_cm-1": 1072, "symmetry": "A (∥ b)", "relative_intensity": 2, "raman_active": true, "kinetic_energy": "O 76%, V 19%", "motion": "stretches V–O"}, {"frequency_cm-1": 1077, "symmetry": "B (⊥ b)", "relative_intensity": 3, "raman_active": true, "kinetic_energy": "O 75%, V 15%", "motion": "stretches V–O"}]}, "structure": {"cell": {"a": 5.194, "b": 8.886, "c": 7.492, "beta": 109.95}, "sites": [["Mn", "2a", 0.0064, 0, 0.4797], ["Mn", "2a", 0.2721, 0.1694, 0.0672], ["V", "2a", 0.3717, 0.5878, 0.2349], ["O", "2a", 0.0329, 0.6626, 0.6038], ["O", "2a", 0.0634, 0.6218, 0.0304], ["O", "2a", 0.1084, 0.3826, 0.6831], ["O", "2a", 0.1464, 0.4839, 0.3619], ["O", "2a", 0.3048, 0.3461, 0.0898], ["O", "2a", 0.3338, 0.9666, 0.5862], ["O", "2a", 0.4022, 0.1071, 0.9018], ["O", "2a", 0.4026, 0.0767, 0.2533], ["O", "2a", 0.4153, 0.7387, 0.3489]], "relaxed_in": "r²SCAN+U+rVV10 (U = 1.7 eV on Mn and 1 eV on V)", "starting_structure": "a guess, made by putting other elements into another crystal's structure, and relaxing or resizing it with learned potentials"}, "ground_state": {"method": "r²SCAN+U+rVV10", "program": "dft", "energy_above_hull_meV_per_atom": 409, "magnetic_order": "antiferromagnetic"}, "notes_on_the_results": {"notes": ["The Born charges, as means over directions and each element's atoms, are 3.31 for Mn, 6.16 for V and −1.42 for O. A line's dipole needn't follow from the mean Born charges, since their principal values run from 2.45 to 4.29 for Mn, from 3.71 to 9.46 for V and from −5.71 to −0.01 for O.", "The polar mode at 37 cm⁻¹ is so soft that it would need more k-points than we allow.", "The remaining notes are on the crystal's structure and ground state.", "The crystal's relaxation began in space group Cmc2_1 with 24 atoms in the primitive cell, and didn't keep that symmetry."]}, "run_times": {"this_property": ["r²SCAN+U+rVV10 finite-difference Γ-point phonons with their ground state (48 atoms, 36 k-points, spin-polarised): 1.8 h on 16 vCPUs (Intel Xeon).", "r²SCAN+U+rVV10 single point with Berry-phase polarisation, 73 runs (48 atoms, 100 k-points, spin-polarised): 93 s to 9.1 min each on 16 vCPUs, summing to 5.5 h.", "HSE06 single point (48 atoms, 16 k-points, spin-polarised): 35 min on 16 vCPUs (AMD EPYC).", "HSE06 DFPT permittivity and Born charges with their ground state (48 atoms, 16 k-points, further k-points of its own for the field's response, spin-polarised): 48 min on 32 vCPUs (Intel Xeon).", "Together these used 151 vCPU-hours."]}}